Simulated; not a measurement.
{"formula": "CuAg8", "space_group": "Immm", "property": "Bader charges", "method": {"name": "r²SCAN, with Bader's analysis of the density", "program": "our DFT code", "known_error": "In our tests on over 100 crystals, our DFT code's and VASP's mean charges of an element differed by 0.01 e in the median, and by about 0.3 e at most, in perchlorates, where our DFT code's match a calculation with all the electrons."}, "notes": ["A Bader charge is not an oxidation state: in a salt it's usually smaller, and in an alloy it also counts how the atoms share the space.", "Our own script averages the atoms' charges, and gives any maximum of the density on a bond between two like atoms of a non-metal or metalloid to those atoms.", "Electrons between the atoms, as in an electride, count as an atom's unless the density has a maximum there."], "caution": "The crystal's structure or ground state is in some doubt; see the notes after the results.", "values": {"mean_charges_e": {"Cu": 0.12, "Ag": -0.01}, "mean_basin_volumes_Å3": {"Cu": 13.6, "Ag": 17.1}}, "structure": {"cell": {"a": 2.887, "b": 3.999, "c": 26}, "sites": [["Cu", "2a", 0, 0, 0], ["Ag", "4i", 0, 0, 0.1074], ["Ag", "4i", 0, 0, 0.2215], ["Ag", "4i", 0, 0, 0.3352], ["Ag", "4i", 0, 0, 0.448]], "relaxed_in": "r²SCAN", "starting_structure": "a calculated one from the Open Quantum Materials Database"}, "ground_state": {"method": "r²SCAN", "program": "our DFT code", "energy_above_hull_meV_per_atom": 42, "magnetic_order": "none"}, "notes_on_the_results": {"notes": ["The remaining notes are on the crystal's structure and ground state.", "Another structure of this formula, one from OQMD in space group I4/mmm, lies 11 meV per atom below the crystal."]}, "run_times": {"this_property": ["Our DFT code, r²SCAN single point with Bader charges (9 atoms, 576 k-points): 54 s on 4 vCPUs (Intel Xeon)."]}}